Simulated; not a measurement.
{"formula": "CuRuF5", "space_group": "Imm2", "property": "a calculation that gave no result", "of": {"calculation": "magnetocrystalline anisotropy", "settings": {"functional": "r2SCAN", "self-consistent": false}}, "method": {"name": "magnetocrystalline anisotropy, for the crystal as relaxed in r²SCAN", "program": "dft"}, "notes": ["The remaining notes are on the crystal's structure and ground state.", "Without a U, r²SCAN can turn an insulating oxide or halide with moments into a metal.", "r²SCAN can give a metal moments that are too large, or that the real one lacks, and can choose the wrong order."], "caution": "The crystal's structure or ground state is in some doubt; see the notes after the results.", "structure": {"cell": {"a": 6.435, "b": 7.603, "c": 3.934}, "sites": [["Cu", "2a", 0, 0, 0], ["Ru", "2b", 0, 0.5, 0.0635], ["F", "2b", 0, 0.5, 0.5636], ["F", "4c", 0.199, 0, 0.5611], ["F", "4d", 0, 0.2446, 0.0835]], "relaxed_in": "r²SCAN", "starting_structure": "a calculated one from the Alexandria database"}, "ground_state": {"method": "r²SCAN", "program": "dft", "energy_above_hull_meV_per_atom": 90, "magnetic_order": "ferromagnetic"}, "notes_on_the_results": {"notes": ["The anisotropy is not settled, since the spins' response to spin–orbit coupling could not be solved.", "The remaining notes are on the crystal's structure and ground state.", "The ground state leaves out spin–orbit coupling, which is strong on Ru, and can change or remove the moments, and with them the order and any gap."]}, "run_times": {"this_calculation": ["r²SCAN single point with force-theorem magnetic anisotropy, stopped by an error (7 atoms, 500 k-points, spin-polarised): 44 s on 16 vCPUs (AMD EPYC)."]}}